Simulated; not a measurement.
{"formula": "Sr11Ir4O24", "space_group": "I4_1/a", "property": "lattice thermal conductivity", "of": {"temperature_K": 600}, "method": {"name": "the phonons' Boltzmann equation with three-phonon, four-phonon and isotope scattering but none by electrons or spins, and wave-like tunnelling between branches, on forces from r²SCAN", "program": "The DFT code, phono3py 4.13 and FourPhonon 1.3, with our own scripts for the force constants", "known_error": "In our tests near 300 K, some in PBEsol, crystals that were too anharmonic for this method or had imaginary modes came out at 0.3 to 4 times the measured value."}, "notes": ["The crystal is taken as perfectly ordered, and any mixing of its elements on one kind of site, as in a solid solution, would usually lower the conductivity, and greatly if their masses differ widely.", "An element's sites are numbered in the order in which the structure lists them.", "The supercells' electrons are smeared by 0.2 eV, which weakens any anomaly that comes from the Fermi surface.", "Wavevectors q are in the reciprocal axes of the conventional cell.", "The values leave out spin–orbit coupling.", "The remaining notes are on the crystal's structure and ground state.", "Without a U, r²SCAN can turn an insulating oxide or halide with moments into a metal.", "The magnetic orders were compared without spin–orbit coupling, which is strong on Ir, and can change which is lowest.", "r²SCAN can give a metal moments that are too large, or that the real one lacks, and can choose the wrong order."], "caution": "Some of these results are doubtful; see the notes after them.", "values": {"conductivity_W_per_m_K": null}, "structure": {"origin_choice": 2, "cell": {"a": 11.691, "c": 16.074}, "sites": [["Sr", "4a", 0, 0.25, 0.125], ["Sr", "8e", 0, 0.25, 0.3622], ["Sr", "16f", 0.0261, 0.0383, 0.7182], ["Sr", "16f", 0.2058, 0.014, 0.1367], ["Ir", "8c", 0, 0, 0], ["Ir", "8d", 0, 0, 0.5], ["O", "16f", 0.0121, 0.4753, 0.1183], ["O", "16f", 0.0785, 0.4229, 0.5864], ["O", "16f", 0.0957, 0.1269, 0.4772], ["O", "16f", 0.1061, 0.4346, 0.4221], ["O", "16f", 0.1135, 0.1166, 0.998], ["O", "16f", 0.1207, 0.3856, 0.9815]], "relaxed_in": "r²SCAN", "starting_structure": "a guess, made by putting other elements into another crystal's structure, and relaxing or resizing it with learned potentials"}, "ground_state": {"method": "r²SCAN", "program": "dft", "energy_above_hull_meV_per_atom": 0, "magnetic_order": "ferrimagnetic", "kind_of_order_is_decided_in_this_method": false}, "notes_on_the_results": {"notes": ["The conductivity isn't settled, since at 600 K the calculated widths of its phonons are on average 10.1% of their frequencies, and we trust this perturbation theory only up to 8%. The fitted force constants give no imaginary phonon.", "The solution itself came to 0.79 W/(m K), as a mean over directions. That and the figures below may be far off, and count as no values. In our tests, crystals that were too anharmonic mostly came out at 0.4 to 0.9 times their measured conductivities, but CuI at 4 times. The force constants were fitted to the forces in 36 randomly displaced supercells, without the long-range forces of Born charges, which need a gap.", "By direction, the solution came to 0.80 W/(m K) in the plane of a and b, and 0.77 along c.", "The forces are those of the ferrimagnetic state that was calculated, at 0 K. Its spins then have less symmetry than the crystal, so the fit averages the force constants over their domains, and misses the harmonic forces by 2.1%. Heat that the spins carry is left out, and so is their scattering of phonons. That scattering would lower the lattice's part, above all where the spins are disordered. In r²SCAN the crystal has no gap, or one of under 0.1 eV. Heat that electrons carry, which is most of a good metal's, is left out, and so is their scattering of phonons. In our test, InAs, InSb and black phosphorus, whose calculated gaps are under 0.1 eV, came within 13% of their measured conductivities. Cu, TiC and θ-TaN came within 15% of the lattice's part in published calculations that have that scattering, but W was 4 times as high. Al was about 2 to 3.5 times as high as published even without it. TiN, HfN, TaC and NbC, which were checked for their high values, were 4 to 9 times as high as published lattice parts.", "The heat capacity is 2.78 MJ/(m³ K). In displacements as large as classical thermal motion's, the cubic forces are 25% of the harmonic ones. The strongest bonds set that figure, which says little of a loosely held atom. Over all the modes, most of which carry little heat, the phonons' widths are on average 10.1% of their frequencies. Four-phonon collisions make 23% of the scattering of those that carry the heat.", "Half of the heat is carried by phonons below 35 cm⁻¹, and nine tenths below 300, in a spectrum that reaches 740 and whose widest gap runs from 445 to 510. Half is carried by free paths of over 7.3 nm, in modes that hold 0.19% of the heat capacity. Half is carried by phonons that are faster than 2.5 km/s, and half by those that live longer than 2.8 ps. These medians follow whichever modes still carry the heat, so more scattering can raise them.", "By frequency, in steps of 100 cm⁻¹ from zero, the shares of the heat are 80, 8, 1, 1, 1, 2 and 3%, with 3% above 700. By branch, counted from the lowest at each wavevector, the first 6 carry 29, 22, 13, 1, 5 and 2%, and the other 228 together 27%.", "These are the 8 modes with the largest shares of the heat on this mesh of 150 wavevectors, each with its number of equivalent wavevectors, its frequency, speed and lifetime, and their joint share: branch 1 at q = (1/5, 0, 0), ×4, 15 cm⁻¹, 2.6 km/s, 15 ps, 7.4%; branch 3 at q = (1/5, 1/5, 0), ×4, 41 cm⁻¹, 4.8 km/s, 4.4 ps, 6.4%; branch 1 at q = (1/5, 0, 1/3), ×8, 24 cm⁻¹, 2.6 km/s, 6.0 ps, 6.0%; branch 2 at q = (1/5, 0, 1/3), ×8, 24 cm⁻¹, 2.6 km/s, 5.5 ps, 5.4%; branch 2 at q = (0, 0, 1/3), ×2, 19 cm⁻¹, 2.6 km/s, 11 ps, 3.6%; branch 1 at q = (0, 0, 1/3), ×2, 19 cm⁻¹, 2.6 km/s, 11 ps, 3.6%; branch 2 at q = (1/5, 0, 0), ×4, 16 cm⁻¹, 2.7 km/s, 6.6 ps, 3.5%; branch 3 at q = (0, 0, 1/3), ×2, 32 cm⁻¹, 4.4 km/s, 3.6 ps, 3.3%. The modes nearest Γ also stand for the longer waves that the mesh misses, so their shares, and those of the lowest frequencies, depend on the mesh. The four-phonon rates are sampled at random, so the lifetime and share of a mode that is scattered mostly that way can be far off.", "It would be 13% higher without four-phonon scattering, the same with one isotope of each element, and the same by relaxation times. Tunnelling between modes gives 71% of it, or 0.56 W/(m K), which is left out of the shares of the heat above. Our own correction for the longest sound waves, which phono3py's mesh samples poorly, gives 6% of the conductivity. In grains of 100 nm, whose walls scatter every phonon, it is 0.76 W/(m K), or 96% as much. That includes 0.56 W/(m K) of tunnelling, which was calculated again with the walls' scattering added to the modes' widths. Of the heat in those grains, tunnelling aside, half is carried below 39 cm⁻¹ and nine tenths below 388, and the lowest three branches carry 60%. With tunnelling, the conductivity within such a grain is 0.77 W/(m K) along a, 0.77 along b and 0.74 along c. Tunnelling isn't calculated again for the mean values without four-phonon scattering and with one isotope of each element, but is held at 0.56 W/(m K).", "By the fitted force constants, the lowest optical mode at Γ is 42 cm⁻¹, moving the atoms mostly along c, with 93% of its kinetic energy on Sr (85% on Sr1); and the lowest mode of the waves that double the cell, at q = (1/2, 0, 1/2), is 42 cm⁻¹, with 80% of its kinetic energy on Sr (60% on Sr1) and 13% on Ir. A mode can be low because its atoms are heavy, so these shares needn't show which atom is held most loosely.", "At 600 K its phonons are strongly damped. Heat then also shifts their frequencies, which is left out, and can change the value by a third or more.", "A separate calculation of its harmonic spectrum, by frozen waves, found no imaginary mode at its own wavevectors.", "The remaining notes are on the crystal's structure and ground state.", "The magnetic order is undecided, since the lowest states are too close to rank with confidence.", "In its magnetic order, a distortion shifts atoms by up to 0.02 Å, which is averaged out in the structure that is given."]}, "run_times": {"this_property": ["Drawing of randomly displaced supercells: 9 s on 4 vCPUs (Intel Xeon).", "r²SCAN single point, 26 runs (spin-polarised): from 11 min (390 atoms, 6 k-points) to 39 min (390 atoms, 12 k-points) on 32 vCPUs (Intel Xeon), summing to 7.5 h.", "r²SCAN single point, 14 runs (spin-polarised): from 5.2 min (234 atoms, 9 k-points) to 31 min (312 atoms, 6 k-points) on 16 vCPUs, summing to 3.6 h.", "phono3py and FourPhonon, phonon Boltzmann transport with three-phonon scattering and randomly sampled four-phonon processes, after a fit of force constants to given forces (78 atoms, 150 three-phonon q-points): 37 min on 32 vCPUs (AMD EPYC).", "Together these used 317 vCPU-hours."]}}